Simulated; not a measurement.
{"material": "amorphous B₅₃Si₄₇ oxide", "family": "silicate glasses and oxynitrides", "design": {"base": "Si", "second": "B", "second_percent": 53, "third": null, "third_percent": 0, "fourth": null, "fourth_percent": 0, "nitrogen": 0}, "nominal_atomic_percent": {"B": 19.38, "O": 63.44, "Si": 17.18}, "method": "One cell of this glass, which learned potentials quenched from the melt and DFT then relaxed. One cell's values scatter about the glass's. Springs kept the hot anions from pairing. So fast a quench leaves more disorder than a real glass has, and the composition may really crystallise or unmix. VASP then calculated the cells in r²SCAN+rVV10 at one k-point, without spin. A cell counts as relaxed if no force is over 0.15 eV/Å. A learned potential proposes how the ions follow a strain or a field, and directions in which it slides are pinned. That can leave one cell's modulus a fifth too high. The moduli are Voigt's averages, an upper bound. Neighbours are counted within 1.32 times the cation's usual distance to its three nearest anions, and their means are over the cations. The mean bond length averages each kind of bond's median. The formation energy is from the elements' crystals and molecules, whose runs had their own cutoff and k-meshes, with no correction. The electrons' responses are plain r²SCAN's. The spectrum is of independent electrons on a finer mesh, with the empty bands raised by HSE06's shift. Tauc's line is fitted where α is 30,000 to 200,000 per cm, and no gap is given where it ends well below the cells' lowest transitions. The index is at 633 nm, from ε∞ in a finite field, with that spectrum's dispersion.", "check_against_measurements": {"summary": "Against measurements on dense films and bulk glasses of oxides and oxynitrides, this method's mean error, and its root-mean-square error in a change, were: density 1% low and 5% (45 cases); Young's modulus 18% low and 21% (29 cases); index 1% high and 3% (34 cases); dielectric constant κ 3% low and 37% (76 cases); Tauc gap 13% low and 23% (31 cases, and 1 with no value). Over amorphous materials of all sorts, they were 1% high and 2% for 50 bond lengths, and 1% high and 13% for 53 coordination numbers. No formation energy or thermal conductivity was compared.", "properties": {"density": {"bar": "met", "least_change_taken_as_resolved": "12%"}, "Young's modulus": {"bar": "missed, with an error in a change of 21% (23% among films), against a bar of 11% and 64% for predicting no change", "least_change_taken_as_resolved": "26%"}, "refractive index": {"bar": "missed, with an error in a change of 4.1% among films, against a bar of 3.5% and 19% for predicting no change", "least_change_taken_as_resolved": "7%"}, "dielectric constant κ": {"bar": "missed, with an error in a change of 37% (45% among films), against a bar of 15% and 90% for predicting no change", "least_change_taken_as_resolved": "57%"}, "Tauc gap": {"bar": "missed, with an error in a change of 23%, against a bar of 9% and 39% for predicting no change", "least_change_taken_as_resolved": "26%"}, "mean bond length": {"bar": "missed, with an error in a change of 2.7% among films, against a bar of 2% and 22% for predicting no change", "least_change_taken_as_resolved": "4%"}, "mean coordination number": {"bar": "missed, with an error in a change of 13% (15% among films), against a bar of 10% and 69% for predicting no change", "least_change_taken_as_resolved": "17%"}}}, "atoms_in_the_cell": {"B": 20, "O": 64, "Si": 17}, "density_g_per_cm3": 2.007, "youngs_modulus_gpa": 34.608, "mean_coordination": 3.459, "mean_bond_length_angstrom": 1.498, "formation_energy_ev_per_atom": -2.773, "static_dielectric_constant": 3.536, "refractive_index": 1.457, "tauc_gap_ev": 8.129, "bulk_modulus_gpa": 16.751, "shear_modulus_gpa": 14.973, "electronic_dielectric_constant": 2.1, "hse06_gap_between_levels_at_gamma_ev": 7.554, "failures": [], "structure_from_the_learned_potential": {"cubic_cell_side_angstrom": 11.155, "positions_angstrom": {"B": [[9.655, 3.713, 7.862], [2.772, 6.989, 6.234], [2.766, 3.609, 10.267], [1.164, 5.63, 10.333], [3.613, 8.913, 7.305], [10.427, 5.92, 8.572], [5.903, 1.255, 6.449], [0.078, 1.642, 10.705], [10.255, 9.705, 0.528], [11.063, 6.754, 2.8], [6.176, 3.513, 5.519], [9.077, 7.948, 7.987], [1.808, 6.722, 1.167], [2.786, 9.724, 0.179], [6.776, 7.118, 8.327], [4.544, 10.505, 5.627], [0.711, 9.572, 9.724], [5.783, 10.149, 3.51], [10.699, 2.656, 3.995], [7.62, 3.585, 9.379]], "O": [[3.686, 3.01, 11.08], [6.789, 7.318, 9.684], [2.457, 3.095, 9.045], [5.628, 4.352, 6.436], [4.995, 0.235, 6.556], [6.928, 1.299, 7.344], [8.739, 3.153, 8.698], [10.444, 0.253, 6.785], [1.027, 2.127, 0.41], [3.822, 9.422, 6.032], [9.497, 3.219, 4.297], [7.841, 6.848, 3.283], [6.021, 6.704, 5.148], [10.758, 7.368, 3.977], [0.47, 1.368, 9.43], [11.012, 9.317, 1.597], [4.003, 10.181, 10.949], [10.118, 6.104, 2.084], [3.164, 6.761, 1.071], [1.224, 6.783, 2.395], [10.437, 2.925, 7.102], [4.166, 4.509, 2.096], [5.595, 0.285, 9.405], [9.021, 10.267, 0.704], [8.189, 0.385, 9.515], [2.995, 0.525, 9.03], [7.886, 7.392, 7.601], [5.272, 2.121, 1.82], [5.796, 2.197, 5.483], [5.283, 6.836, 2.609], [2.503, 9.664, 1.506], [1.342, 9.357, 3.812], [2.872, 7.776, 7.364], [0.208, 1.892, 4.901], [6.264, 10.855, 2.457], [6.66, 2.648, 9.569], [1.81, 7.162, 5.306], [0.706, 9.766, 8.376], [7.417, 1.17, 0.656], [8.143, 4.388, 2.296], [7.569, 1.906, 3.114], [3.675, 5.988, 6.058], [2.184, 4.774, 10.665], [1.893, 9.376, 10.355], [7.508, 4.848, 9.849], [10.673, 9.65, 10.385], [5.651, 6.616, 7.744], [4.177, 9.42, 8.419], [6.307, 8.928, 3.8], [10.106, 7.247, 8.586], [0.032, 8.996, 6.006], [9.277, 9.26, 7.71], [0.1, 2.854, 2.765], [2.717, 2.363, 2.325], [0.326, 5.396, 9.285], [0.928, 0.4, 2.421], [5.448, 5.753, 0.2], [1.003, 6.674, 0.04], [9.977, 1.43, 0.011], [9.738, 5.078, 7.764], [1.545, 1.572, 7.096], [4.83, 10.711, 4.309], [7.959, 6.461, 0.69], [7.048, 4.02, 4.617]], "Si": [[6.864, 1.138, 8.957], [1.91, 1.629, 8.664], [0.718, 8.231, 4.79], [1.155, 9.964, 2.345], [5.267, 5.931, 6.331], [1.203, 1.933, 2.02], [8.656, 0.484, 11.06], [6.888, 6.074, 10.709], [10.694, 9.885, 7.246], [0.041, 1.65, 6.492], [4.198, 10.684, 9.408], [8.073, 3.367, 3.548], [4.503, 5.973, 1.501], [6.582, 1.22, 2.027], [8.512, 5.962, 2.117], [6.357, 7.325, 3.708], [3.971, 3.008, 1.527]]}}, "structure_relaxed_by_dft": {"cubic_cell_side_angstrom": 11.243, "positions_angstrom": {"B": [[9.723, 3.731, 7.96], [2.823, 7.11, 6.263], [2.735, 3.627, 10.368], [1.167, 5.68, 10.446], [3.656, 9.032, 7.361], [10.531, 5.962, 8.648], [5.948, 1.31, 6.528], [0.073, 1.609, 10.801], [10.336, 9.766, 0.499], [11.148, 6.806, 2.827], [6.236, 3.586, 5.569], [9.177, 8.002, 8.043], [1.836, 6.763, 1.195], [2.787, 9.808, 0.148], [6.838, 7.18, 8.413], [4.622, 10.621, 5.685], [0.714, 9.651, 9.768], [5.849, 10.226, 3.516], [10.777, 2.634, 4.032], [7.668, 3.613, 9.487]], "O": [[3.674, 3.018, 11.156], [6.826, 7.35, 9.777], [2.409, 3.119, 9.144], [5.68, 4.456, 6.455], [5.043, 0.282, 6.612], [6.961, 1.346, 7.444], [8.793, 3.194, 8.802], [10.531, 0.248, 6.845], [1.005, 2.114, 0.429], [3.883, 9.543, 6.086], [9.555, 3.176, 4.296], [7.892, 6.903, 3.276], [6.131, 6.81, 5.198], [10.861, 7.422, 4.013], [0.49, 1.324, 9.534], [11.089, 9.402, 1.582], [4.002, 10.294, 11.022], [10.188, 6.164, 2.117], [3.196, 6.769, 1.129], [1.222, 6.826, 2.41], [10.479, 2.917, 7.194], [4.218, 4.493, 2.084], [5.63, 0.299, 9.495], [9.089, 10.313, 0.66], [8.23, 0.384, 9.598], [3.028, 0.562, 9.085], [7.967, 7.457, 7.716], [5.296, 2.094, 1.756], [5.851, 2.27, 5.578], [5.313, 6.805, 2.681], [2.49, 9.694, 1.472], [1.342, 9.406, 3.797], [2.915, 7.893, 7.4], [0.187, 1.905, 4.978], [6.31, 10.956, 2.464], [6.723, 2.655, 9.687], [1.835, 7.264, 5.353], [0.701, 9.836, 8.417], [7.507, 1.16, 0.679], [8.223, 4.428, 2.334], [7.557, 1.958, 3.121], [3.756, 6.138, 6.063], [2.152, 4.784, 10.798], [1.907, 9.492, 10.391], [7.52, 4.877, 9.943], [10.767, 9.71, 10.445], [5.719, 6.707, 7.791], [4.208, 9.542, 8.483], [6.327, 8.974, 3.733], [10.221, 7.294, 8.614], [0.041, 9.098, 6.016], [9.377, 9.314, 7.743], [0.12, 2.816, 2.809], [2.737, 2.363, 2.316], [0.319, 5.456, 9.405], [0.966, 0.373, 2.415], [5.5, 5.815, 0.239], [1.055, 6.749, 0.046], [10.054, 1.385, 11.241], [9.846, 5.094, 7.86], [1.519, 1.6, 7.183], [4.961, 10.807, 4.376], [8.03, 6.473, 0.69], [7.132, 4.056, 4.663]], "Si": [[6.905, 1.151, 9.053], [1.907, 1.64, 8.747], [0.729, 8.306, 4.815], [1.158, 10.019, 2.332], [5.342, 6.041, 6.365], [1.22, 1.915, 2.033], [8.719, 0.462, 11.141], [6.934, 6.113, 10.809], [10.787, 9.959, 7.276], [0.018, 1.662, 6.568], [4.221, 10.801, 9.482], [8.127, 3.391, 3.574], [4.544, 5.982, 1.538], [6.622, 1.228, 2.019], [8.58, 6.003, 2.13], [6.409, 7.374, 3.72], [3.994, 2.997, 1.508]]}}, "run_times": ["melt and quench on the learned potential PET-MAD-S 1.6 (with VASP's single points, to correct its pressure), 4 runs (101 to 104 atoms): 3,390 to 3,725 s each on 4 vCPUs (Intel Xeon).", "r²SCAN+rVV10 relaxation in VASP, 6 runs (96 to 104 atoms): 247 to 1,153 s each on 16 vCPUs (AMD EPYC, Intel Xeon).", "r²SCAN response to a field in VASP, 4 runs (101 to 104 atoms): 919 to 1,781 s each on 16 vCPUs (AMD EPYC).", "r²SCAN response to a field in VASP (again, by damped steps, as the Born charges had missed their sum rule), 3 runs (101 to 104 atoms): 1,245 to 2,632 s each on 16 vCPUs (AMD EPYC, Intel Xeon).", "r²SCAN+rVV10 force constants in VASP, 4 runs (101 to 104 atoms): 441 to 637 s each on 16 vCPUs (AMD EPYC, Intel Xeon).", "r²SCAN+rVV10 elastic constants in VASP, 6 runs (96 to 104 atoms): 636 to 1,100 s each on 16 vCPUs (AMD EPYC, Intel Xeon).", "HSE06 levels in VASP, 4 runs (101 to 104 atoms): 143 to 245 s each on 16 vCPUs (AMD EPYC).", "r²SCAN optical spectrum in VASP, 4 runs (101 to 104 atoms): 465 to 765 s each on 16 vCPUs (AMD EPYC, Intel Xeon).", "melt and quench on the learned potential PET-MAD-S 1.6, 2 runs (96 to 104 atoms): 4,275 to 4,568 s each on 4 vCPUs (AMD EPYC)."]}